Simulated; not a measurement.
{"formula": "Ti2RhGe2", "space_group": "P4/mbm", "property": "plasma frequency and Fermi velocity", "method": {"name": "r²SCAN", "program": "The DFT code and BoltzTraP2 26.3.1", "known_error": "In our tests on 28 metals, its plasma frequencies missed the measured ones by 13% in the median and were mostly too high, most of all in the magnets Fe and FeSn, at 1.7 and 2.6 times the measured."}, "notes": ["BoltzTraP2 interpolated the bands from 150 irreducible k-points. The sums over the Fermi surface are at 300 K, without spin–orbit coupling. The plasma frequency is Drude's, unscreened. All electrons are taken to have one mean free path λ, which isn't calculated. Correlations that make electrons heavier are left out."], "values": {"plasma_frequency_eV": 1.91, "rms_fermi_velocity_1e5_m_per_s": 2.09, "resistivity_times_mean_free_path_1e-16_ohm_m2": 30.9, "lowest_plasma_frequency_eV": 1.36, "highest_plasma_frequency_eV": 2.7, "resistivity_times_mean_free_path_along_best_axis_1e-16_ohm_m2": 15.3, "resistivity_times_mean_free_path_along_worst_axis_1e-16_ohm_m2": 62.7}, "structure": {"cell": {"a": 6.293, "c": 3.907}, "sites": [["Ti", "4g", 0.1629, 0.6629, 0], ["Rh", "2b", 0, 0, 0.5], ["Ge", "4h", 0.3596, 0.8596, 0.5]], "relaxed_in": "r²SCAN", "starting_structure": "a calculated one from the Alexandria database"}, "ground_state": {"method": "r²SCAN", "program": "dft", "energy_above_hull_meV_per_atom": 49, "magnetic_order": "none"}, "notes_on_the_results": {"notes": ["The plasma frequency is 1.36 eV in the ab plane and 2.70 along c, with a root mean square of 1.91. On their own k-mesh, these sums have 0.49 states per eV and atom at the Fermi level.", "The resistivity times λ is 62.7 × 10⁻¹⁶ Ω m² in the ab plane and 15.3 along c, with a harmonic mean of 30.9."]}, "run_times": {"this_property": ["r²SCAN single point with band energies (10 atoms, 300 k-points, bands at 64 k-points): 11 s on 4 vCPUs (AMD EPYC).", "r²SCAN single point with band energies, 2 runs (10 atoms, 300 k-points): 8 s (bands at 150 k-points) and 14 s (bands at 320 k-points) on 16 vCPUs (AMD EPYC).", "BoltzTraP2, band interpolation and Boltzmann transport, 2 runs (10 atoms, 7 bands): 2 s (150 irreducible k-points) and 3 s (64 irreducible k-points) on 4 vCPUs (AMD EPYC).", "Together these used 6.9 vCPU-minutes."]}}